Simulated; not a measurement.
{"formula": "ZrNi5", "space_group": "F-43m", "property": "sound speeds, the Debye temperature, and rough estimates of the thermal conductivity", "method": {"name": "Christoffel's equation for sound, starting from the crystal as relaxed in optB88-vdW", "program": "VASP 6.6.1", "run_in": "optB88-vdW", "by_quantity": ["Debye temperature, longitudinal speed of sound, transverse speed of sound: optB88-vdW, from the elastic constants"], "in_general": "The elastic constants, from strained cells in the ground state's own method, give the speeds and the Debye temperature. Cahill's model gives the conductivity of a glass, and Slack's formula a rough one for the crystal, with no scattering calculated and the anharmonicity guessed from Poisson's ratio. In our test on 51 measured crystals, with r²SCAN's elastic constants, Slack's was typically off by a factor of 2.6, either way. The ground state's own program gives the stresses. Our own scripts fit the elastic constants to them, and apply the published formulas."}, "structure": {"cell": {"a": 6.693}, "sites": [["Zr", "4a", 0, 0, 0], ["Ni", "4c", 0.25, 0.25, 0.25], ["Ni", "16e", 0.624, 0.624, 0.624]], "relaxed_in": "optB88-vdW", "starting_structure": "a calculated one from the Materials Project"}, "values": {"longitudinal_sound_speed_of_a_polycrystal_in_km/s": 5.93, "shear_sound_speed_of_a_polycrystal_in_km/s": 3.14, "Debye_mean_of_the_sound_speeds_in_km/s": 3.51, "highest_sound_speed_in_any_direction_in_km/s": 6.01, "lowest_sound_speed_in_any_direction_in_km/s": 2.97, "acoustic_impedance_of_a_polycrystal_in_MRayl": 50.5, "Debye_temperature_from_the_elastic_constants_in_K": 450, "least_lattice_thermal_conductivity_at_300_K_by_Cahill's_model_in_W/(m_K)": 1.08, "lattice_thermal_conductivity_at_300_K_by_Slack's_formula_in_W/(m_K)": null}, "notes_on_the_results": {"notes": ["Sound, from the elastic constants by VASP's optB88-vdW: in a polycrystal 5.93 km/s lengthwise and 3.14 in shear, from a bulk modulus of 188 GPa, a shear modulus of 83.9 GPa and a density of 8.52 g/cm³. Its acoustic impedance is 50.5 MRayl.", "The three waves' speeds in km/s are 5.82, 3.25 and 3.25 along a. Over all directions they range from 2.97 to 6.01.", "Debye temperature: 450 K, from a mean speed of 3.51 km/s, which is over the single crystal's directions and weights the slowest waves most.", "Cahill's model gives 1.08 W/(m K) at 300 K for the conductivity that its lattice would have as a glass, which is roughly the least that it could have.", "In optB88-vdW it is a metal, whose electrons carry and scatter heat, so Slack's estimate is left out."]}, "run_times": {"this_calculation": ["The learned potential PET-OMat, finite-difference Hessian to precondition DFT's relaxation, 2 runs (6 atoms): 8 to 9 s each on 4 vCPUs (Intel Xeon).", "VASP, optB88-vdW relaxation in a fixed cell for the elastic constants, 2 runs (6 atoms, 14×14×14 k-mesh, 3 steps): 13 to 15 min each on 16 vCPUs (AMD EPYC).", "Together these used 7.4 vCPU-hours."]}}